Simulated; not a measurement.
{"formula": "AuTi4N3", "space_group": "P6_3/mmc", "property": "electric field gradients and quadrupole couplings", "method": {"name": "r²SCAN", "program": "dft", "known_error": "These runs use's own PAW data, which differ from the ground state's."}, "notes": ["The gradients are for atoms at rest. Vzz is the tensor's principal value of largest size. A coupling is the size of eQVzz/h, for the isotope's tabulated quadrupole moment Q (Stone, IAEA, INDC(NDS)-0833, 2021). A site's number counts its element's sites in the structure's order.", "Spin–orbit coupling is left out, which can move the gradients at and beside Au. In our tests it moved some heavy elements' by next to nothing, and Bi's in Bi₂Se₃ by over half."], "caution": "Some of these results are doubtful; see the notes after them.", "values": {"sites": {"Au": {"Vzz_1e21_V_per_m2": -33.5, "asymmetry": 0.0, "Vzz_axis": "along c", "isotope": "197Au", "quadrupole_coupling_size_MHz": 443, "highest_NQR_line_MHz": 221}, "Ti1": {"Vzz_1e21_V_per_m2": 1.74, "asymmetry": 0.0, "isotope": "49Ti", "quadrupole_coupling_size_MHz": 10.4, "highest_NQR_line_MHz": 2.23}, "Ti2": {"Vzz_1e21_V_per_m2": -0.25, "asymmetry": 0.0, "isotope": "49Ti", "quadrupole_coupling_size_MHz": 1.46, "highest_NQR_line_MHz": 0.314}, "N1": {"Vzz_1e21_V_per_m2": -0.33, "asymmetry": 0.0, "isotope": "14N", "quadrupole_coupling_size_MHz": 0.163, "highest_NQR_line_MHz": 0.122}, "N2": {"Vzz_1e21_V_per_m2": -0.02}}}, "structure": {"cell": {"a": 3.001, "c": 23.362}, "sites": [["Au", "2c", "1/3", "2/3", 0.25], ["Ti", "4e", 0, 0, 0.1531], ["Ti", "4f", "1/3", "2/3", 0.0533], ["N", "2a", 0, 0, 0], ["N", "4f", "1/3", "2/3", 0.6053]], "relaxed_in": "r²SCAN", "starting_structure": "a calculated one from the Open Quantum Materials Database"}, "ground_state": {"method": "r²SCAN", "program": "dft", "energy_above_hull_meV_per_atom": 23, "magnetic_order": "none"}, "notes_on_the_results": {"notes": ["By Löwdin's projections in the DFT code, Au's d orbitals hold 9.60 electrons, and dxy + dx²−y² − (dxz + dyz)/2 − dz² is +0.07, with z along the axis of Vzz. These counts move charge from anions to cations, so they compare only between sites with like neighbours, and to about 0.03 electron. A positive imbalance makes Vzz more positive, but uneven p orbitals, which aren't counted, often outweigh it.", "The gradient at Au is less sure than the known error says. Those of linear gold(I) were 11 to 38% too small, and those of square-planar gold(III) up to 1.9 mm/s off, most of all where the measured one is near zero.", "At Ti1, Ti2, N1 and N2, a coarser mesh of k-points may change the gradient by up to a quarter, or by 0.04 × 10²¹ V/m² where it is small.", "At N2 the asymmetry comes out as 0.00, and 14N's coupling and highest NQR line as 0.0095 and 0.0071 MHz. Only Vzz is given as a value, and it shows only that the gradient is near zero, since in a metal so small a one may be mostly the k-mesh's noise."]}, "run_times": {"this_property": ["r²SCAN single point with electric field gradients (16 atoms, 1,323 k-points): 81 s on 4 vCPUs (Intel Xeon).", "r²SCAN single point with electric field gradients on a coarser k-mesh as a check (16 atoms, 768 k-points): 46 s on 4 vCPUs (Intel Xeon).", "r²SCAN single point (16 atoms, 867 k-points): 10 s on 16 vCPUs (AMD EPYC).", "Together these used 11 vCPU-minutes."]}}